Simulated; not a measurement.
{"formula": "Li2PbZrF8", "space_group": "I-4", "property": "band gap", "method": {"name": "HSE06, without phonons or spin–orbit coupling, but for the values that name the coupling", "program": "dft", "known_error": "In our tests on ten halides of Tl or Pb, HSE06 without spin–orbit coupling missed the measured gap by 0.3 eV on average, either way."}, "notes": ["The change that spin–orbit coupling makes to the gap is from HSE06 made self-consistent with it.", "In our tests on five halides of Tl or Pb, HSE06's gap with the coupling was 0.4 to 1.0 eV narrower than the measured one.", "Coordinates of k are in the reciprocal axes of the conventional cell."], "structure": {"cell": {"a": 5.179, "c": 11.165}, "sites": [["Li", "2a", 0, 0, 0], ["Li", "2c", 0, 0.5, 0.25], ["Pb", "2b", 0, 0, 0.5], ["Zr", "2d", 0, 0.5, 0.75], ["F", "8g", 0.1268, 0.2825, 0.9067], ["F", "8g", 0.1855, 0.7876, 0.311]], "relaxed_in": "r²SCAN", "starting_structure": "a calculated one, made by putting other elements into a structure from the Materials Project or the Crystallography Open Database and relaxing it with the learned potential PET-OMat"}, "values": {"band_gap_eV": 6.71, "gap_type": "indirect", "valence_top_at": "zone-boundary point k = (0, 0, 1)", "conduction_bottom_at": "zone-boundary point k = (0.5, 0.5, 0)", "least_direct_gap_eV": 6.79, "least_direct_gap_at": "zone-boundary point k = (0.5, 0.5, 0)", "band_gap_with_spin_orbit_eV": 6.44, "least_direct_gap_with_spin_orbit_eV": 6.51}, "ground_state": {"method": "r²SCAN", "program": "dft", "energy_above_hull_meV_per_atom": 11, "band_gap_eV": 5.54, "band_gap_with_spin_orbit_eV": 5.38, "magnetic_order": "none"}, "run_times": {"this_property": ["HSE06 single point with band energies, 2 runs (12 atoms, 32 k-points): 15 s (bands at 3 k-points) and 16 s (bands at 1 k-point) on 16 vCPUs (Intel Xeon).", "HSE06+SOC single point with band energies (12 atoms, 32 k-points, bands at 1 k-point): 2.1 min on 16 vCPUs (Intel Xeon).", "Together these used 42 vCPU-minutes."]}}